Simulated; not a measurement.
{"formula": "Ba5TeSe4", "space_group": "Immm", "property": "lattice thermal conductivity", "of": {"temperature_K": 300}, "method": {"name": "the phonons' Boltzmann equation with three-phonon, four-phonon and isotope scattering, and wave-like tunnelling between branches, on forces from r²SCAN+rVV10", "program": "The DFT code, phono3py 4.13 and FourPhonon 1.3, with our own scripts for the force constants", "known_error": "In our test of r²SCAN near 300 K on 44 crystals that are bonded in three dimensions, it lay typically 13% above single crystals' measured values and 50% above polycrystals', and one in ten was off by a factor of 2."}, "notes": ["Te and Se are ordered here on sites with like surroundings, over which a real sample may mix them at random. The conductivity is the ordered model's. Scattering by disorder is left out, so the disordered alloy's may be several times lower, above all where it mixes unlike masses.", "The conductivity is a mean over directions, for the perfect lattice as it is at 0 K, whether or not that survives to this temperature.", "The force constants were fitted to the forces in 128 randomly displaced supercells, with Born charges found by perturbation theory with r²SCAN.", "The strongest bonds set the cubic forces' share, which says little of a loosely held atom.", "The carriers' medians are weighted by the heat that each mode carries, and that of the free path needn't be the product of the other two. These medians follow whichever modes still carry the heat, so more scattering can raise them.", "Branches are counted from the lowest at each wavevector.", "The phonons' mesh has 990 wavevectors, and a listed mode's share of the heat is that of all its equivalent wavevectors together. The modes nearest Γ also stand for the longer waves that the mesh misses, so their shares, and those of the lowest frequencies, depend on the mesh.", "Tunnelling between branches is in the conductivity, and is left out of the shares of the heat and of the medians.", "An element's sites are numbered in the order in which the structure lists them.", "Wavevectors q are in the reciprocal axes of the conventional cell.", "The values leave out spin–orbit coupling.", "The remaining notes are on the crystal's structure and ground state.", "The gap in r²SCAN+rVV10 is typically 20 to 30% too narrow, by our tests.", "With spin–orbit coupling a gap in r²SCAN+rVV10 is usually too narrow, so it needn't be nearer the real one than the gap without."], "structure": {"cell": {"a": 4.723, "b": 6.708, "c": 23.667}, "sites": [["Ba", "2a", 0, 0, 0], ["Ba", "4i", 0, 0, 0.1987], ["Ba", "4i", 0, 0, 0.3934], ["Te", "2d", 0.5, 0, 0.5], ["Se", "4j", 0.5, 0, 0.1009], ["Se", "4j", 0.5, 0, 0.2971]], "relaxed_in": "r²SCAN+rVV10", "starting_structure": "a calculated one from the Alexandria database"}, "values": {"conductivity_W_per_m_K": 4.9, "conductivity_by_axis_W_per_m_K": {"a": 5.4, "b": 5.3, "c": 3.9}, "isotopically_pure_conductivity_W_per_m_K": 4.9, "conductivity_in_100_nm_grains_W_per_m_K": 3.2, "conductivity_by_axis_within_one_100_nm_grain_W_per_m_K": {"a": 3.6, "b": 3.5, "c": 2.6}, "frequency_below_which_heat_is_carried_in_100_nm_grains_cm-1": {"50%": 57, "90%": 93}, "percent_of_heat_by_the_lowest_three_branches_in_100_nm_grains": 40, "lattice_thermal_diffusivity_mm2_per_s": 4.5, "isochoric_heat_capacity_MJ_per_m3_K": 1.08, "heat_carriers": {"median_free_path_nm": 31, "median_speed_km_per_s": 1.7, "median_lifetime_ps": 17, "percent_of_heat_capacity_that_carries_half_the_heat": 4.2}, "frequency_below_which_heat_is_carried_cm-1": {"50%": 47, "90%": 87}, "percent_of_heat_by_frequency_cm-1": {"0 to 10": 7, "10 to 20": 13, "20 to 30": 12, "30 to 40": 10, "40 to 50": 12, "50 to 60": 13, "60 to 70": 11, "70 to 80": 7, "80 to 90": 8, "90 to 100": 3, "over 100": 5}, "percent_of_heat_by_branch": {"1": 27, "2": 15, "3": 11, "4": 7, "5": 4, "6": 4, "7 to 30": 31}, "modes_that_carry_the_most_heat": [{"branch": 1, "at": "q = (1/15, 1/11, 1/3)", "equivalent_wavevectors": 8, "frequency_cm-1": 14, "speed_km_per_s": 1.7, "lifetime_ps": 330, "percent_of_heat": 2.7}, {"branch": 1, "at": "q = (0, 1/11, 0)", "equivalent_wavevectors": 2, "frequency_cm-1": 8, "speed_km_per_s": 1.7, "lifetime_ps": 760, "percent_of_heat": 1.9}, {"branch": 2, "at": "q = (0, 1/11, 0)", "equivalent_wavevectors": 2, "frequency_cm-1": 8, "speed_km_per_s": 1.7, "lifetime_ps": 730, "percent_of_heat": 1.9}, {"branch": 2, "at": "q = (1/15, 0, 1/3)", "equivalent_wavevectors": 4, "frequency_cm-1": 11, "speed_km_per_s": 1.7, "lifetime_ps": 420, "percent_of_heat": 1.8}, {"branch": 1, "at": "q = (1/15, 0, 0)", "equivalent_wavevectors": 2, "frequency_cm-1": 8, "speed_km_per_s": 1.7, "lifetime_ps": 580, "percent_of_heat": 1.6}, {"branch": 1, "at": "q = (1/15, 0, 1/3)", "equivalent_wavevectors": 4, "frequency_cm-1": 11, "speed_km_per_s": 1.6, "lifetime_ps": 340, "percent_of_heat": 1.5}, {"branch": 1, "at": "q = (0, 0, 1/3)", "equivalent_wavevectors": 2, "frequency_cm-1": 8, "speed_km_per_s": 1.7, "lifetime_ps": 480, "percent_of_heat": 1.3}, {"branch": 1, "at": "q = (1/15, 2/11, 1/3)", "equivalent_wavevectors": 8, "frequency_cm-1": 19, "speed_km_per_s": 1.7, "lifetime_ps": 190, "percent_of_heat": 1.2}], "heat_capacity_weighted_anharmonic_linewidth_percent_of_frequency": 1.1, "cubic_forces_at_classical_thermal_displacements_percent_of_harmonic": 19, "four_phonon_percent_of_heat_carrying_phonons_scattering": 14, "tunnelling_percent_of_conductivity": 5}, "ground_state": {"method": "r²SCAN+rVV10", "program": "dft", "energy_above_hull_meV_per_atom": 14, "magnetic_order": "none"}, "notes_on_the_results": {"notes": ["The conductivity would be 21% higher without four-phonon scattering, and 1% lower in the relaxation-time approximation.", "Our own correction for the longest sound waves, which phono3py's mesh samples poorly, gives 7% of the conductivity.", "The grains' walls are taken to scatter every phonon. The conductivity in grains includes 0.24 W/(m K) of tunnelling, which was calculated again with the walls' scattering added to the modes' widths. The values by axis within one grain include tunnelling.", "Tunnelling isn't calculated again for the mean values without four-phonon scattering and with one isotope of each element, but is held at 0.24 W/(m K).", "By the fitted force constants, the lowest optical mode at Γ is 46 cm⁻¹, moving the atoms mostly along b, with 56% of its kinetic energy on Ba (30% on Ba2 and 26% on Ba1), 27% on Te and 17% on Se (16% on Se2); and the lowest mode of the waves that double the cell, at the zone-boundary point q = (0, 0, 1), is 24 cm⁻¹, moving the atoms mostly along b, with 58% of its kinetic energy on Ba (28% on Ba3 and 24% on Ba1), 23% on Te and 19% on Se (17% on Se1). Under 40 cm⁻¹ the fit can be off by tens of cm⁻¹, and can hide a weak instability. A mode can be low because its atoms are heavy, so these shares needn't show which atom is held most loosely.", "A separate calculation of its harmonic spectrum, by frozen waves, found no imaginary mode at its own wavevectors."]}, "run_times": {"this_property": ["Drawing of randomly displaced supercells: 1 s on 4 vCPUs (AMD EPYC).", "r²SCAN+rVV10 single point, 132 runs: from 6 s (30 atoms, 2×2×2 k-mesh) to 26 s (50 atoms, 2×2×2 k-mesh) on 16 vCPUs, summing to 33 min.", "r²SCAN DFPT permittivity and Born charges with their ground state (10 atoms, 40 k-points, further k-points of its own for the field's response): 45 s on 16 vCPUs (AMD EPYC).", "phono3py and FourPhonon, phonon Boltzmann transport with three-phonon scattering and randomly sampled four-phonon processes, after a fit of force constants to given forces (10 atoms, 990 three-phonon q-points): 4.3 min on 16 vCPUs (Intel Xeon).", "Together these used 10 vCPU-hours."]}}